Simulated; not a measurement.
{"formula": "CsK2PuO5", "space_group": "Immm", "property": "magnetic ground state among collinear orders", "method": {"name": "r²SCAN", "program": "dft", "known_error": "On compounds of Ce, Yb and the actinides in our tests, it told rightly whether a magnet has a net moment or is an antiferromagnet in 29 of 41, and gave moments to 30 of 43 that have no magnetic order."}, "notes": ["The moments are spins alone, and a site's is that within a sphere whose radius is about 0.4 of its atom's shortest bond.", "A label such as O2 counts that element's sites, in the structure's order.", "The values with spin–orbit coupling rest on a further run, with no atom moved and the spins started along c. All the others leave it out. A small change in an actinide's spin doesn't show that the coupling matters little.", "A partly filled 5f shell has several states in r²SCAN, and a calculation can end in one that is up to 0.1 eV per atom above the lowest, with another gap and another ranking of the magnetic orders.", "The moments on plutonium are the spins alone, without the orbital moment, which opposes the spin and is usually as large or larger. The real moments on plutonium, and their order, may be quite different, or they may vanish.", "r²SCAN puts the filled 5f levels of plutonium too high and the empty ones too low, so the real gap may be much wider than r²SCAN's, as it was by 1.5 to 2 eV in our tests of three dioxides.", "With spin–orbit coupling a gap in r²SCAN is usually too narrow, so it needn't be nearer the real one than the gap without."], "caution": "Some of these results are doubtful; see the notes after them.", "values": {"magnetic_order": "antiferromagnetic", "kind_of_order_is_decided_in_this_method": true, "net_moment_μB_per_formula_unit": 0.0, "site_moments_μB": {"Pu": [1.09, -1.09], "O2": [0.06, -0.06]}, "with_spin_orbit": {"sizes_of_spin_moments_μB": {"Pu": 1.02}}, "without_it_on_the_same_k_points": {"sizes_of_spin_moments_μB": {"Pu": 1.09}}, "list_of_orders": [{"order": "the ground state's order (spins opposed in all of the Pu–Pu pairs at 4.36 Å, none at 6.54 Å and half at 7.18 Å)", "energy_meV_per_magnetic_atom": -8.1}, {"order": "spins opposed in all of the Pu–Pu pairs at 4.36 Å, all at 6.54 Å and half at 7.18 Å", "energy_meV_per_magnetic_atom": -8.0}, {"order": "spins opposed in none of the Pu–Pu pairs at 4.36 Å, none at 6.54 Å and all at 7.18 Å", "energy_meV_per_magnetic_atom": -0.1}, {"order": "spins opposed in none of the Pu–Pu pairs at 4.36 Å, all at 6.54 Å and half at 7.18 Å", "energy_meV_per_magnetic_atom": -0.1}, {"order": "parallel spins", "energy_meV_per_magnetic_atom": 0}]}, "structure": {"cell": {"a": 4.356, "b": 6.54, "c": 12.012}, "sites": [["Cs", "2a", 0, 0, 0], ["K", "4j", 0.5, 0, 0.2737], ["Pu", "2c", 0.5, 0.5, 0], ["O", "2d", 0.5, 0, 0.5], ["O", "8l", 0, 0.2057, 0.3849]], "relaxed_in": "r²SCAN", "starting_structure": "a calculated one from the Alexandria database"}, "ground_state": {"method": "r²SCAN", "program": "dft", "energy_above_hull_meV_per_atom": 0}, "notes_on_the_results": {"notes": ["By their coarse meshes of k-points, the list's energies can be several meV off.", "Spins are opposed in all of the Pu–Pu pairs at 4.36 Å. The spins form alternating (101) layers, 4.1 Å apart. The pairs that O bridges at over 140° are Pu–O–Pu at 4.36 Å (180°), all opposed.", "This is the lowest state found from six collinear starts. The list's distances and energies, per Pu, are from rougher runs with fewer k-points, on the structure relaxed from parallel spins. With the full k-points, and relaxed only where that promised a gain, this state lies 8.1 meV per Pu below parallel spins. Relaxing this order promised next to no gain, so its structure is the one to which the parallel start relaxed. The list leaves out the state without moments, which lies at +681."]}}